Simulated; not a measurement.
{"formula": "VC10O6N3H8", "space_group": "C2", "property": "relaxed structure and formation energy", "method": {"name": "r²SCAN+rVV10", "program": "dft", "known_error": "On molecular and organic crystals with hydrogen in our tests, none with a Hubbard U, it put 14 formation energies 0.1 eV per atom below their measured enthalpies, and made volumes 5% too small, on average. Its competing phases and elements may have used any of our builds. Put on one zero, their energies agreed within 0.13 meV per atom in nine of ten, but about one magnetic run in fifty ended in another state."}, "notes": ["The hull is built from a list of measured and predicted phases of these elements, in the same method. Most of those were relaxed by a learned potential and then loosely by DFT, which in a few left the potential's cell as it was.", "In our tests the cohesive energies of 22 transition metals missed by 0.4 eV per atom on average, and a compound carries its elements' errors in proportion.", "The formation energy leaves out zero-point energy, which matters with so much hydrogen, and in our tests those of compounds rich in N–H bonds lay 0.06 to 0.19 eV per atom below their measured enthalpies.", "The cohesive energy is relative to free atoms, and not to free molecules.", "An organic compound can lie far above the hull and still keep, since its bonds change only over high barriers.", "A label such as C1 counts that element's sites, in the structure's order.", "The formation energy is relative to bcc V, graphite, O₂ molecules, N₂ molecules and H₂ molecules.", "Our list of phases has no other structure of this formula, so none was compared.", "In a crystal of molecules, the gap in r²SCAN+rVV10 was typically 35 to 45% narrower than by G₀W₀ in our tests."], "values": {"formation_energy_eV_per_atom": -0.595, "energy_above_hull_meV_per_atom": 183, "cohesive_energy_eV_per_atom": 5.32, "band_gap_eV": 3.18, "gap_is_direct": false, "least_direct_gap_eV": 3.23, "density_g_per_cm3": 1.95, "volume_Å3_per_atom": 9.65, "magnetic_order": "none", "dimensions_of_bonding": 0, "is_polar": true, "nearest_neighbours_Å": {"N–H": 1.02, "C–H": 1.07, "C–O": 1.22, "C–N": 1.33, "V–O": 1.63}, "neighbours": {"V": "4 O (2 at 1.63 and 2 at 1.96 Å, the nearest two 112° apart) and 1 N at 2.09 Å", "C1 and C5": "1 H at 1.08 Å and 2 C at 1.39 Å (C–C–C 118 to 121°)", "C2": "1 H at 1.08 Å and 2 N at 1.33 Å (N–C–N 108°)", "C3": "1 H at 1.07 Å, 1 C at 1.36 Å and 1 N at 1.37 Å (C–C–N 107°)", "C4": "1 N at 1.33 Å and 2 C at 1.39 and 1.50 Å", "C6": "2 O at 1.22 and 1.30 Å (125° apart) and 1 C at 1.50 Å", "O1": "1 C at 1.30 Å and 1 V at 1.96 Å (C–O–V 124°)", "O2": "1 V at 1.63 Å", "O3": "1 C at 1.22 Å", "N1": "2 C at 1.33 Å (122° apart) and 1 V at 2.09 Å", "N2": "1 H at 1.02 Å and 2 C at 1.33 and 1.37 Å (C–N–C 110°)", "H1, H2, H3 and H5": "1 C at 1.07 to 1.08 Å", "H4": "1 N at 1.02 Å, facing 1 O at 1.92 Å (N–H···O 135°)"}, "lowest_mixture_of_other_formulas": [{"formula": "NH4HCO3", "space_group": "Pccn", "share_of_atoms": 0.387, "formation_energy_eV_per_atom": -0.965, "structure_is_from": "the Materials Project"}, {"formula": "C", "share_of_atoms": 0.305}, {"formula": "NH4CH2O2N", "space_group": "Ibam", "share_of_atoms": 0.147, "formation_energy_eV_per_atom": -0.731, "structure_is_from": "the Materials Project"}, {"formula": "V3O5(OH)", "space_group": "P2_1/c", "share_of_atoms": 0.119, "formation_energy_eV_per_atom": -2.485, "structure_is_by_analogy": true}, {"formula": "N2", "space_group": "P4_2/mnm", "share_of_atoms": 0.042, "formation_energy_eV_per_atom": -0.047, "structure_is_from": "the Materials Project"}], "energy_above_that_mixture_meV_per_atom": 183}, "measured": ["Measured at an unlisted temperature: a = 9.349 Å, b = 12.426 Å, c = 6.436 Å and β = 129.42° (New J. Chem., 2015; COD 7054745). The relaxed volume is 6.5% smaller. In the measured cell, the relaxed fractional coordinates put every atom but H within 0.09 Å of its measured place, and every H within 0.22 Å. A measured place of H is often rough, above all where it was found with X-rays, which hardly see H and put it too near the atom that it is bonded to.", "Measured: volume 10.31 Å³/atom (293 K, diffraction)."], "structure": {"cell": {"a": 9.248, "b": 12.261, "c": 6.331, "beta": 131.18}, "sites": [["V", "2a", 0, -0.003, 0], ["C", "2a", 0, 0.389, 0], ["C", "2b", 0, 0.8152, 0.5], ["C", "4c", 0.0433, 0.6438, 0.4451], ["C", "4c", 0.0732, 0.2196, 0.9051], ["C", "4c", 0.0745, 0.3327, 0.8987], ["C", "4c", 0.1503, 0.1402, 0.8201], ["O", "4c", 0.1221, 0.0394, 0.85], ["O", "4c", 0.1728, 0.9224, 0.2607], ["O", "4c", 0.2313, 0.168, 0.7358], ["N", "2a", 0, 0.1674, 0], ["N", "4c", 0.068, 0.7511, 0.4131], ["H", "2a", 0, 0.4774, 0], ["H", "2b", 0, 0.9032, 0.5], ["H", "4c", 0.092, 0.5783, 0.3926], ["H", "4c", 0.1295, 0.7804, 0.3366], ["H", "4c", 0.1342, 0.3739, 0.8195]], "relaxed_in": "r²SCAN+rVV10", "before_relaxation": {"source": "a measured one from the Crystallography Open Database", "space_group": "C2", "cell": {"a": 9.349, "b": 12.426, "c": 6.436, "beta": 129.42}, "sites": [["V", "2a", 0, 0, 0], ["C", "2a", 0, 0.3861, 0], ["C", "2b", 0, 0.8151, 0.5], ["C", "4c", 0.042, 0.6473, 0.4467], ["C", "4c", 0.0735, 0.2196, 0.9069], ["C", "4c", 0.0752, 0.3301, 0.9012], ["C", "4c", 0.1507, 0.1405, 0.8216], ["O", "4c", 0.1243, 0.0412, 0.8522], ["O", "4c", 0.163, 0.9256, 0.2473], ["O", "4c", 0.229, 0.17, 0.7373], ["N", "2a", 0, 0.1675, 0], ["N", "4c", 0.0674, 0.7521, 0.4153], ["H", "2a", 0, 0.4609, 0], ["H", "2b", 0, 0.8899, 0.5], ["H", "4c", 0.0768, 0.5872, 0.4022], ["H", "4c", 0.1192, 0.7739, 0.3505], ["H", "4c", 0.1249, 0.3665, 0.8337]]}}, "notes_on_the_results": {"notes": ["DFT reaches this structure both by itself and after a learned potential has taken the relaxation's first steps. No distortion of lower symmetry was looked for, except any that an order of spins or orbitals brings, so the crystal may be unstable against one.", "Its volume ends 6% smaller than in the measured structure from which it began. The calculation leaves out thermal and zero-point expansion.", "The strongest bonds, judged by their lengths, form separate VC₇O₆NH₃ and C₃H₅N₂ groups, and the shortest contact between those is O–H at 1.92 Å. Between atoms other than H it is O–N at 2.74 Å.", "No moments survive from a start with parallel spins.", "The band gap is indirect, from Γ to a point near k = (0.35, 0, 0.08). The least direct gap lies at Γ. Here k is in the reciprocal axes of the conventional cell."]}, "run_times": {"relaxation_and_ground_state": ["The learned potential PET-OMat, first guess at the structure, which DFT may not use (28 atoms): 22 s on 4 vCPUs (AMD EPYC).", "r²SCAN+rVV10 single point, 2 runs (28 atoms, spin-polarised): 8 s (36 k-points) and 10 s (3×3×3 k-mesh) on 16 vCPUs (AMD EPYC).", "r²SCAN+rVV10 relaxation, 4 runs (28 atoms): from 8 s (36 k-points, 2 steps) to 18 s (3×3×3 k-mesh, 10 steps) on 16 vCPUs (AMD EPYC), summing to 56 s.", "r²SCAN+rVV10 single point with band energies, 3 runs (28 atoms, 36 k-points): from 7 s (bands at 15 k-points) to 13 s (bands at 93 k-points) on 16 vCPUs (AMD EPYC), summing to 27 s.", "Together these used 28 vCPU-minutes."]}}